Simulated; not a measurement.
{"formula": "RbBi2", "space_group": "Fd-3m", "property": "shifts of the vibrations at Γ with pressure", "method": {"name": "harmonic modes at Γ, from force constants by displacements in r²SCAN+rVV10, in cells with 2% less and more volume, with the shape and atoms relaxed", "program": "The DFT code, with our own scripts for the modes and their slopes", "known_error": "In our only test on a metal, Sb, the slope was nearly twice the measured one, while in 14 insulators without moments, half of 62 measured slopes, all under 10 cm⁻¹ per GPa, were met within 0.4."}, "notes": ["A Grüneisen parameter is −d ln ν/d ln V, and a slope is that times the frequency over the bulk modulus, both at zero pressure and 0 K.", "Under 50 cm⁻¹ neither a Grüneisen parameter nor a slope counts as a value, since a small error in the forces can change them much.", "In our tests, two codes' Grüneisen parameters differed by up to 0.15 for lines above 170 cm⁻¹, and mostly by up to 0.4 for those from 90 to 150, and none under 90 was compared. For a line near 90 cm⁻¹ that pressure softens fast, they were −5.9 and −4.4.", "In our tests on 20 non-magnetic metals in r²SCAN, 1.5 times the k-points along each axis changed the highest line's Grüneisen parameter by 3% or less in 18, and by 10 and 14% in the other two.", "The k-points can move a metal's low modes far: in our tests a denser mesh raised one by half in one metal, and made a large imaginary one real in another.", "The vibrations are calculated without spin–orbit coupling, which can shift them with such heavy atoms."], "caution": "Some of these results are doubtful; see the notes after them.", "structure": {"origin_choice": 2, "cell": {"a": 9.554}, "sites": [["Rb", "8a", 0.125, 0.125, 0.125], ["Bi", "16d", 0.5, 0.5, 0.5]], "relaxed_in": "r²SCAN+rVV10", "starting_structure": "a calculated one from the Materials Project"}, "values": {"highest_mode_slope_cm-1_per_GPa": 4.6, "highest_mode_gruneisen_parameter": 2.0, "least_gruneisen_parameter_of_modes_from_50_cm-1": 1.5, "modes": [{"frequency_cm-1": 35, "symmetry": "T2u", "allowed_in": "neither Raman nor infrared", "gruneisen_parameter": null, "slope_cm-1_per_GPa": null, "kinetic_energy_and_motion": "Bi 100%"}, {"frequency_cm-1": 39, "symmetry": "T1u", "allowed_in": "infrared", "gruneisen_parameter": null, "slope_cm-1_per_GPa": null, "kinetic_energy_and_motion": "Bi 94%"}, {"frequency_cm-1": 46, "symmetry": "Eu", "allowed_in": "neither Raman nor infrared", "gruneisen_parameter": null, "slope_cm-1_per_GPa": null, "kinetic_energy_and_motion": "Bi 100%"}, {"frequency_cm-1": 76, "symmetry": "T2g", "allowed_in": "Raman", "gruneisen_parameter": 1.5, "slope_cm-1_per_GPa": 3.4, "kinetic_energy_and_motion": "Rb 100%; stretches Rb–Bi"}, {"frequency_cm-1": 76, "symmetry": "A2u", "allowed_in": "neither Raman nor infrared", "gruneisen_parameter": 5.0, "slope_cm-1_per_GPa": 11.3, "kinetic_energy_and_motion": "Bi 100%"}, {"frequency_cm-1": 77, "symmetry": "T1u", "allowed_in": "infrared", "gruneisen_parameter": 2.0, "slope_cm-1_per_GPa": 4.6, "kinetic_energy_and_motion": "Rb 77%, Bi 23%; stretches Rb–Bi"}], "bulk_modulus_GPa": 34}, "ground_state": {"method": "r²SCAN+rVV10", "program": "dft", "energy_above_hull_meV_per_atom": 0, "magnetic_order": "none"}, "notes_on_the_results": {"notes": ["If it's really a metal, free electrons largely hide the infrared lines.", "A separate calculation of its harmonic spectrum, by frozen waves, found no imaginary mode at its own wavevectors."]}, "run_times": {"this_property": ["r²SCAN+rVV10 relaxation in a fixed cell, 3 runs (6 atoms, 432 k-points, 1 step): 5 to 6 s each on 16 vCPUs (Intel Xeon), summing to 17 s.", "r²SCAN+rVV10 finite-difference Γ-point phonons with their ground state, 3 runs (6 atoms, 432 k-points): 54 to 76 s each on 16 vCPUs (Intel Xeon), summing to 3.2 min.", "Together these used 56 vCPU-minutes."]}}